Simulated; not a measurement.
{"formula": "Ir", "space_group": "Fm-3m", "property": "a first look at the mean thermal expansion and, from orthorhombic up, each axis's", "method": {"name": "quasi-harmonic phonons in a learned potential, starting from the crystal as relaxed in r²SCAN", "program": "the learned potential PET-OMAD", "settings": {"potential": "PET-OMAD"}, "run_in": "PET-OMAD", "by_quantity": ["bulk modulus: PET-OMAD, Reuss's bound at 300 K, on a structure that the potential relaxed and DFT didn't", "Grüneisen parameter, linear thermal expansion: PET-OMAD, quasi-harmonic to first order, on a structure that the potential relaxed and DFT didn't, at 300 K", "heat capacity: PET-OMAD, quasi-harmonic to first order, at constant pressure, on a structure that the potential relaxed and DFT didn't, at 300 K", "mean linear thermal expansion: PET-OMAD, quasi-harmonic to first order, on a structure that the potential relaxed and DFT didn't"], "in_general": "The potential, not DFT, relaxes the crystal, whose phonons are calculated with it pulled and pushed. Grüneisen's relation gives the expansion, at the volume of 0 K. A potential's phonons can change erratically with strain. Which axis expands most is often wrong. The potential gives the forces and stresses. Our own scripts relax the crystal and take its compliance and force constants by finite differences, phonopy interpolates those, and the scripts sum over the modes.", "caveats": ["This first-order formula was chosen here over the full quasi-harmonic one because it matched measured expansions better, and this crystal may have been among those compared."]}, "values": {"mean_linear_thermal_expansion_at_300_K_by_a_learned_potential_in_10⁻⁶/K": 5.6, "mean_linear_thermal_expansion_from_300_to_1000_K_by_a_learned_potential_in_10⁻⁶/K": 5.8, "mean_Grüneisen_parameter_at_300_K_by_a_learned_potential": 2.18, "thermal_pressure_coefficient_at_300_K_by_a_learned_potential_in_MPa/K": 6.15, "Reuss_bulk_modulus_at_300_K_by_a_learned_potential_in_GPa": "353.5 (and 368.1 at 0 K without vibrations)", "heat_capacity_at_constant_pressure_at_300_K_by_a_learned_potential_in_J/(K·mol_of_atoms)": 24.1, "thermal_expansion_along_a_at_300_K_by_a_learned_potential_in_10⁻⁶/K": 5.6, "thermal_expansion_along_b_at_300_K_by_a_learned_potential_in_10⁻⁶/K": 5.6, "thermal_expansion_along_c_at_300_K_by_a_learned_potential_in_10⁻⁶/K": 5.6}, "structure": {"cell": {"a": 3.844}, "sites": [["Ir", "4a", 0, 0, 0]], "relaxed_in": "r²SCAN", "starting_structure": "a measured one from the Crystallography Open Database"}, "notes_on_the_results": {"notes": ["Thermal expansion, quasi-harmonic to first order, in the learned potential PET-OMAD, which learned PBEsol. The potential itself relaxed the crystal, to 14.03 Å³ per atom, and every value here is for that structure, which DFT didn't relax. The phonons are on a dense mesh, with the crystal pulled and pushed a little. It leaves out electrons, spins, defects, melting and other changes of phase, and any anharmonicity beyond the modes' shift with strain.", "At 300 K the mean linear coefficient is 5.6 × 10⁻⁶/K. The mean coefficient is 4.0 at 100 K, 5.3 at 200 K, 5.8 at 400 K, 5.8 at 500 K, 5.9 at 700 K, 5.9 at 1000 K and 5.9 at 1300 K, and averages 5.8 from 300 to 1000 K. The modes and the stiffness are kept as at 0 K, so a real crystal's coefficient usually rises further when hot.", "At 300 K the coefficient is the mean Grüneisen parameter, 2.18, times the heat capacity, 2.82 J/(K cm³), over three times the bulk modulus, 362.9 GPa by Reuss's bound, all at the volume that zero-point motion gives at 0 K. The first two multiply to the thermal pressure coefficient, by which the pressure rises at fixed volume: 6.15 MPa/K.", "The lowest third of the modes, at 120 cm⁻¹ on average, have a Grüneisen parameter of 1.76, and add 1.5 × 10⁻⁶/K to the mean coefficient. For the middle third (150 cm⁻¹) those are 2.19 and 1.9, and for the highest (181 cm⁻¹) 2.61 and 2.2.", "Zero-point motion changes the static crystal's volume by +0.20%, and warming to 300 K by a further +0.36%. That takes the bulk modulus from the static crystal's 368.1 GPa to 353.5. The heat capacity at 300 K is 23.9 J/(K·mol of atoms) at constant volume, and 24.1 at constant pressure."]}, "run_times": {"this_calculation": ["The learned potential PET-OMAD, relaxation (1 atom): 8 s on 4 vCPUs (AMD EPYC).", "The learned potential PET-OMAD, relaxation, and quasi-harmonic phonons in supercells (1-atom unit cell): 24 s on 4 vCPUs (AMD EPYC).", "Together these used 2.1 vCPU-minutes."]}}